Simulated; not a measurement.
{"formula": "AgIn4GaSe8", "space_group": "P-42m", "property": "second-order optical susceptibility", "method": {"name": "r²SCAN perturbation theory to third order, for the electrons at low frequency with the ions held, on the structure from r²SCAN+rVV10", "program": "The DFT code, with our own scripts for the figures over directions", "known_error": "In our tests on CdTe, ZnGeP₂, GaAs and ZnO, whose gaps in r²SCAN are under 1.5 eV, the largest entries were 1.2, 1.2, 1.35 and 3.2 times those measured with infrared light (ZnO's by Zu et al., arXiv:2304.14532), and a smaller entry was far rougher."}, "notes": ["The response has local fields but no excitons, and keeps r²SCAN's own gap, which is about 0.8 eV on its k-mesh, though a mesh can miss the band edges.", "d is half of χ⁽²⁾, in Voigt's notation with x, y and z along a, b and c. Symmetry, and Kleinman's at low frequency, gives the entries that aren't listed, and all change sign in the inverted crystal.", "A powder's d is Kurtz and Perry's root mean square over orientations, which ignores phase matching. The largest d is a size, without its sign.", "A direction in square brackets is a lattice vector's.", "The remaining notes are on the crystal's structure and ground state.", "r²SCAN+rVV10 puts Cu's and Ag's filled d levels too high, so such a compound's gap is typically 0.6 to 1.1 eV too narrow, and can close."], "values": {"powder_d_pm_per_V": 37.5, "largest_d_with_pump_and_harmonic_polarised_alike_pm_per_V": 51.3, "light_polarised_for_that_d": "along [221]", "d_pm_per_V": {"d14": -44.4}, "refractive_indices_for_light_polarised": {"across c": 2.681, "along c": 2.676}, "miller_ratio_pm_per_V": 0.159}, "structure": {"cell": {"a": 5.795, "c": 11.533}, "sites": [["Ag", "1a", 0, 0, 0], ["In", "4m", 0, 0.5, 0.2522], ["Ga", "1b", 0.5, 0.5, 0.5], ["Se", "4n", 0.2401, 0.2401, 0.3986], ["Se", "4n", 0.2731, 0.2731, 0.8795]], "relaxed_in": "r²SCAN+rVV10", "starting_structure": "a calculated one, made by putting other elements into a structure from the Materials Project or the Crystallography Open Database and relaxing it with the learned potential PET-OMat"}, "ground_state": {"method": "r²SCAN+rVV10", "program": "dft", "energy_above_hull_meV_per_atom": 11, "magnetic_order": "none"}, "notes_on_the_results": {"notes": ["Miller's ratio is the powder's d over the cube of the mean linear susceptibility. The run bounds its own numerical error at 0.01 pm/V in an entry of d."]}, "run_times": {"this_property": ["r²SCAN DFPT Raman tensors and χ⁽²⁾ with their ground state (14 atoms, 32 k-points, 405-point k-mesh for the density and further k-points of its own for the field's response): 14 min on 16 vCPUs (AMD EPYC)."]}}